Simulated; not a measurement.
{"formula": "Y3Cu3Sb4", "space_group": "I-43d", "property": "point defect", "of": {"defect": "interstitial Sb"}, "method": {"name": "HSE06 supercell at one k-point, with the atoms held where r²SCAN left them after a search in PBEsol, and corrected for its size", "program": "VASP 6.6.1, with our DFT code for the band gap and the permittivities, and pydefect 0.10.1 for the correction"}, "notes": ["Charges from +3 to −3 were calculated, in a supercell of 60 atoms whose images lie 9.6 Å apart. There, at one mean-value k-point, away from Γ, VASP relaxed 22 defect structures with PBEsol, and then, with r²SCAN, the best at each charge that the defect held. A relaxation stops, often at its first step in the second functional, once it is predicted to gain under 4 meV more in the first or 8 meV in the second, and that gain is counted. One that runs out of steps may have up to 50 meV left. The size correction (after Kumagai and Oba) uses a static permittivity of 28, from our DFT code's perturbation theory with r²SCAN. That functional gives this crystal a direct gap of only 0.48 eV, so the permittivity is a rough one, from a coarse k-mesh that avoids the points of high symmetry.", "Each charge's spin was chosen at a k-point that splits degenerate levels, and in PBEsol unless another came close there, so a higher one may be the true one. Only its likeliest places were calculated, so a lower one may have been missed. Only the nearest neighbours are listed, so longer bonds may be left out.", "A shallow level's depth isn't the hybrid's own, since the model takes its mass and permittivity from the study in r²SCAN."], "caution": "Some of these results are doubtful; see the notes after them.", "values": {"host_band_gap_eV": 0.63, "stable_charges": [1, 0], "transition_levels": [{"charges": "+1/0", "above_valence_band_eV": 0.63, "below_conduction_band_eV": 0.0, "kind": "shallow donor"}]}, "structure": {"cell": {"a": 9.569}, "sites": [["Y", "12a", 0.375, 0, 0.25], ["Cu", "12b", 0.875, 0, 0.25], ["Sb", "16c", 0.0782, 0.0782, 0.0782]], "relaxed_in": "r²SCAN", "starting_structure": "a calculated one from the Materials Project"}, "ground_state": {"method": "r²SCAN", "program": "our DFT code", "energy_above_hull_meV_per_atom": 8, "magnetic_order": "none"}, "notes_on_the_results": {"notes": ["VASP then ran HSE06 on five of the defect's structures and on the perfect cell, with the atoms held. Those are the states that were stable in r²SCAN or might become so, and the hybrid hasn't tested any other charge. The valence-band top is the perfect cell's highest level, moved by r²SCAN's step from its k-point to the true top, and the gap of 0.6 eV is HSE06's by our DFT code. These values leave out spin–orbit coupling, which narrows the ground state's gap by 0.09 eV.", "A carrier is widely spread in the hybrid. In so small a cell its exchange with itself and the size correction then make its level too deep, so that isn't settled.", "A charge of +2 isn't counted, since its last carriers are probably the band's own, which only so small a cell holds near the defect.", "As the Fermi level rises through the gap, the defect's charge seems to go from +2 to +1, then 0. (+2/+1) isn't settled, and came out 0.09 eV above the valence-band top and 0.54 eV below the conduction-band bottom. (+1/0) is shallow: no deeper state of its electron was found, and a hydrogen-like model with a calculated band mass of 0.29 free-electron masses binds it by under 0.01 eV. No negative state was found to be stable in the gap.", "Counting from the valence-band top, the study from r²SCAN's energies, in the same gap, has (+1/0) shallow, under 0.01 eV from the conduction-band bottom by a hydrogen-like model.", "At a charge of +1, it has 5 Sb at 2.92 to 3.50 Å, 3 Y at 2.96 to 2.99 Å and 6 Cu at 3.19 to 3.33 Å, and one Sb atom has moved 1.5 Å away from it. At a charge of +2, with one unpaired electron, it has 3 Y at 2.91 to 3.14 Å, 4 Sb at 2.91 to 3.48 Å and 5 Cu at 3.02 to 3.41 Å, and one Sb atom has moved 1.4 Å away from it.", "At a charge of +2 a carrier has a wide orbital, which in so small a cell gains up to 0.10 eV too much by exchange with itself, so it may be bound that much less.", "That near the valence-band top, and at so high a charge, (+2/+1) may not lie in the gap at all, given the error of the correction for the cell's size.", "These further numbers aren't settled. Another state at a charge of 0 isn't counted, since some of the charge is in a band. If it is counted, then by HSE06's own states, at +3, +2, +1 and 0, (+1/0) lies 0.17 eV inside the conduction band. The energy of so spread an electron depends on the cell. At its one k-point, the perfect crystal's lowest empty level lies 0.59 eV above the conduction-band bottom, and the electron gains up to 0.10 eV by exchange with itself.", "The remaining notes are on the crystal's structure and ground state.", "In r²SCAN, a gap as narrow as this crystal's is often half the real one, or less."], "on_the_method": {"known_error": "This sort of defect wasn't checked systematically, but donors' levels deeper than 0.1 eV were 0.3 eV from measured ones on average, and anion vacancies' 0.5 eV."}}, "run_times": {"this_property": ["Our DFT code, r²SCAN single point (20 atoms, 3×3×3 k-mesh): 8 s on 4 vCPUs (Intel Xeon 6975P-C).", "Our DFT code, HSE06 single point with band energies (20 atoms, 32 k-points, bands at 1 k-point): 2.5 min on 16 vCPUs (AMD EPYC).", "Our DFT code, r²SCAN single point with band energies (20 atoms, 4×4×4 k-mesh, bands at 4 k-points): 22 s on 4 vCPUs (AMD EPYC).", "Our DFT code, r²SCAN DFPT permittivity and Born charges with their ground state (20 atoms, 3×3×3 k-mesh): 4.9 min on 16 vCPUs (AMD EPYC).", "Our DFT code, r²SCAN DFPT Γ-point phonons with their ground state (20 atoms, 3×3×3 k-mesh): 21 min on 16 vCPUs (AMD EPYC).", "pydefect, finite-size charge corrections, 27 runs: 2 to 3 s each on 4 vCPUs, summing to 63 s.", "Its runs, timed or not, include those on the perfect crystal, and the semilocal search for the defect's structures."]}}